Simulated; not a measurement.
{"formula": "Nb5In", "space_group": "P4/mmm", "property": "orbital make-up of the electronic states", "method": {"name": "r²SCAN, with Löwdin's projections of the states", "program": "our DFT code", "known_error": "In our tests on 61 crystals, our DFT code and VASP agreed within 0.05 eV on a centre and 1 point on a share nine times in ten, but another choice of orbitals often changes a share by 10 to 60% of itself, and typically moves a centre by 0.1 eV, or by 0.3 for an early metal's d and 0.7 for a metal's p."}, "notes": ["Our DFT code projects the states on free atoms' orbitals, made orthogonal by Löwdin's method, and our own script averages over energy, so counts and shares are approximate.", "A shell's centre is the mean energy of the middle 80% of its filled states, over all its element's atoms, and its marks are the means around their 10% and 90% points. Its count includes its share of the bonds, so a formally empty shell has one too.", "Energies are from the Fermi level, and states are counted down to −17 eV. A shell may have gaps between its marks, so its centre is a mean and needn't be a level. Weight in a distant band can pull a mark far out, and the centre too.", "Densities of states are of both spins, and are converged to about 5%, except beside narrow peaks and in dips. Those at the Fermi level are averaged over about 0.1 eV, so beside a steep edge they take in its tail.", "The rest of the states lies in shells that aren't named, such as most elements' outer s, or in no orbital, as between the atoms. Most metals' empty p shells aren't projected on, so their neighbours' counts and shares take in part of that weight.", "These states are calculated without spin–orbit coupling, which would split In 5p."], "values": {"filled_shells": {"Nb 4d": {"electrons_per_atom": 4.2, "centre_eV": -1.75, "lower_mark_eV": -3.4, "upper_mark_eV": -0.5}, "In 5s": {"electrons_per_atom": 1.0, "centre_eV": -6.3, "lower_mark_eV": -8.1, "upper_mark_eV": -2.8}, "In 5p": {"electrons_per_atom": 2.2, "centre_eV": -2.7, "lower_mark_eV": -5.8, "upper_mark_eV": -0.6}}, "states_at_the_fermi_level_per_eV_per_atom": 0.74, "mean_states_per_eV_per_atom_in_ranges_from_the_fermi_level": {"−1.5 to 0 eV": 1.23, "−0.3 to 0 eV": 0.85, "0 to 0.3 eV": 0.7, "0 to 1.5 eV": 0.75}, "shares_at_the_fermi_level_percent": {"Nb 4d": 80, "In 5p": 7, "In 5s": 1, "the rest": 12}, "states_at_the_fermi_level_per_eV_per_atom_of_its_element": {"Nb 4d": 0.71, "In 5s": 0.042, "In 5p": 0.31}}, "structure": {"cell": {"a": 3.416, "c": 9.558}, "sites": [["Nb", "1a", 0, 0, 0], ["Nb", "2g", 0, 0, 0.3218], ["Nb", "2h", 0.5, 0.5, 0.1696], ["In", "1d", 0.5, 0.5, 0.5]], "relaxed_in": "r²SCAN", "starting_structure": "a calculated one from the Alexandria database"}, "ground_state": {"method": "r²SCAN", "program": "our DFT code", "energy_above_hull_meV_per_atom": 15, "magnetic_order": "none"}, "notes_on_the_results": {"notes": ["Within 1.5 eV of the Fermi level the density of states, per eV and atom and averaged over about 0.1 eV, is highest (1.64) at −0.90 eV. It stays above half of that from −1.88 to −0.12 eV, which reaches beyond those 1.5 eV. Within 1.5 eV of the Fermi level it is lowest (0.63) at the upper end of that range."]}, "run_times": {"this_property": ["Our DFT code, r²SCAN single point with density of states (6 atoms, 400 k-points, 2,527-point k-mesh for the density of states): 29 s on 4 vCPUs (AMD EPYC)."]}}